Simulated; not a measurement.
{"fragment": "AlBrI3", "formula": "AlBrI3", "face": "Al₃Sc(111)", "about": "Part of a network of reactions for the thermal atomic layer deposition of Al3Sc on itself. The slab was cut from the crystal at rev-vdW-DF2's lattice (a = 4.094 Å), and is 7.3 Å thick, with its lowest 50% of atoms held and Al and Sc outermost. In rev-vdW-DF2 it had the lowest surface energy of 9 endings of 5 low-index faces that aren't polar, each in its smallest cell, at chemical potentials midway between those of the film's equilibria with its two neighbouring solids. In rev-vdW-DF2's tests of this slab with Cl, CO and an adatom, a finer k-mesh than the energies' moved an energy of adsorption by up to 0.03 eV (2.3%), a wider cell (where the site was the same) by 0.04 eV (2.8%), and more held layers by 0.11 eV (7.6%), where the percentages are of those energies' mean size.", "method": "Plane-wave PAW DFT. rev-vdW-DF2 made the structures and vibrations, from starts that learned potentials proposed, and r²SCAN+rVV10, optB88-vdW and RPBE are single points on those structures. optB88-vdW is close kin to rev-vdW-DF2, so their agreement shows little, and RPBE has no dispersion, so it binds large fragments too weakly. A star marks what is adsorbed. Each fragment is alone in its cell on a clean face, where a film that grows is crowded and rough. Energies are electronic, with no zero-point energy unless they say so. The slab is Al48Sc16, with its lowest 32 atoms held, in a cell of 1.16 nm² by 27.5 Å, with a dipole correction. Its k-mesh is 2×2 shifted for structures and 3×3 shifted for energies, which are extrapolated from a Gaussian smearing of 0.2 eV. Each energy had a search for lower electronic states. rev-vdW-DF2's also tested for a magnet, and the other methods have spin only where it found one. Free molecules and solids were relaxed in rev-vdW-DF2 too, in cells and meshes of their own, and each method has one cutoff for them and the slab. Atoms count as bonded within 1.22 times the sum of their covalent radii plus 0.1 Å, and hollows of different stacking aren't told apart. Wavenumbers are with the slab held still, so by the reduced mass the stretch of a bond to one of its atoms is too low, by up to about half where that atom is much the lighter.", "search": "The learned potential PET-MAD relaxed 112 starts, which were made by docking it at random sites. It then tried 96 changes to the lowest. Another learned potential relaxed 144 more starts. DFT relaxed 6 of the proposed structures.", "known_errors": ["Against 9 binding energies of H, O and small molecules on Ru, Rh and Ir, derived from measurements, the mean absolute error was 0.33 eV (29% of the mean size) in rev-vdW-DF2, 0.49 (43%) in r²SCAN+rVV10, 0.33 (29%) in optB88-vdW and 0.29 (25%) in RPBE. In rev-vdW-DF2, all of them were too strong. RPBE's error is mostly that of NH₃ and two alkanes, which it binds too weakly or not at all. In rev-vdW-DF2, 7 differences between them of over 0.2 eV (0.61 on average) were 25% off, and 100% had the right sign. So rev-vdW-DF2 missed our pass mark (0.2 eV and 25%, with differences under 50% off and 85% right in sign). Trends between faces are barely tested. No measured case had a halogen, a precursor or a large ligand, or was on Mo or a compound.", "In all 26 whole reactions that were checked against tabulated enthalpies (of metal halides, carbonyls and RuO₄), all four methods put the way from the gaseous precursor to the film too far uphill, by a mean 1.6 to 1.9 eV a molecule (47% to 57% of the mean size). Their spread doesn't show this error, and how it's shared among the steps is unknown.", "A random 75 early fragments were searched again, about three times as hard and from another seed. In rev-vdW-DF2 that found a state over 0.1 eV lower (3% of a mean formation energy) in 6 of them, by at most 0.8 eV. The larger ones among them had had about 50 to 65 starts on PET-MAD, where later ones have 112."], "first_starts_that_became_something_else_on_PET-MAD": {"AlBrI2* + I*": 50, "AlI3* + Br*": 22, "AlBrI* + 2 I*": 12, "AlI2* + Br* + I*": 9, "others": 2}, "formation_energy_eV": {"reaction": "Al(solid) + HBr(g) + 3 HI(g) → AlBrI3* + 2 H2(g)", "rev-vdW-DF2": -6.22, "r²SCAN+rVV10": -6.42, "optB88-vdW": -6.62, "RPBE": -4.71, "range": "1.91 eV, 32% of their mean size (0.40 eV without RPBE)", "signs": "agree"}, "in_rev-vdW-DF2": {"bonded": "I to 1 Sc (×3)", "bonds_to_the_slab_Å": {"I3–Sc(s)": [3.09], "I4–Sc(s)": [3.09], "I5–Sc(s)": [3.09]}, "own_bonds_Å": {"Al1–Br2": 2.27, "Al1–I3": 2.62, "Al1–I4": 2.62, "Al1–I5": 2.62}, "bader_charge_e": -0.72, "bader_charges_e": {"Al1": 2.09, "Br2": -0.74, "I3": -0.69, "I4": -0.69, "I5": -0.69}, "work_function_eV": {"clean": 4.43, "with_it": 4.93}, "d_band_centre_of_the_bonded_atoms_when_clean_eV": 1.95, "largest_move_of_a_slab_atom_Å": 0.19, "wavenumbers_cm-1": "15 16 17 35 36 51 51 57 86 88 88 134 281 284 413", "poses_and_their_eV_above_it_on_the_structures_mesh": [["I to 1 Sc (×3)", 0.0], ["I to 1 Sc (×3)", 0.03], ["Br to 1 Sc; I to 1 Sc (×2)", 0.14]], "structure_Å": "Al1 0.00 0.00 3.67; Br2 0.01 -0.01 5.93; I3 -2.16 -1.27 2.91; I4 0.02 2.51 2.91; I5 2.17 -1.25 2.90; Sc(s) -2.86 -1.67 -0.08; Sc(s) 0.01 3.30 -0.08; Sc(s) 2.88 -1.67 -0.08"}, "doubts": ["Some of these results are doubtful; see the notes after them."], "notes_on_the_results": {"doubts": ["In DFT 3 of its 6 starts didn't stay whole, and the lowest of those became AlI3* + Br*, so this minimum may be a high and short-lived one, whose energy is no guide to how strongly the face binds it."]}, "run_times": ["a search for a fragment's poses with the learned potential PET-MAD (69 atoms): 701 s on 16 vCPUs (AMD EPYC).", "relaxations with a learned potential, and not DFT (69 atoms): 22 s on one shared H100.", "rev-vdW-DF2 relaxation of a slab, 7 runs (64 to 69 atoms): 17 to 184 s each on 16 vCPUs (AMD EPYC).", "rev-vdW-DF2 single point on a slab, with a search for lower electronic states, 3 runs (64 to 69 atoms): 16 to 201 s each on 16 vCPUs (AMD EPYC).", "r²SCAN+rVV10 single point on a slab, with a search for lower electronic states, 2 runs (64 to 69 atoms): 87 to 129 s each on 16 vCPUs (AMD EPYC, Intel Xeon).", "optB88-vdW single point on a slab, with a search for lower electronic states, 2 runs (64 to 69 atoms): 23 to 28 s each on 16 vCPUs (AMD EPYC).", "RPBE single point on a slab, with a search for lower electronic states, 2 runs (64 to 69 atoms): 19 to 26 s each on 16 vCPUs (AMD EPYC).", "rev-vdW-DF2 force constants of an adsorbate by finite differences in the DFT code (69 atoms): 362 s on 16 vCPUs (AMD EPYC)."]}